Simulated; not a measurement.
{"property": "binding of a point defect to a dislocation", "host": "GaN", "host_structure": "wurtzite", "dislocation": "threading mixed (a+c) dislocation", "burgers_vector": "1/3⟨11-23⟩, 6.08 Å long", "line": "[0001]", "glide_plane": "{1-100}", "form": "a bonding from a further search, split or spread over 8 Å", "defect": "Sn in place of Ga", "series": ["Substitutes for Ga, and its vacancy, at the threading mixed (a+c) dislocation in GaN, by defect", "Sn in place of Ga at the dislocations of GaN, by dislocation"], "definition": "The defect's energy in the perfect crystal less that at its best place found at the core, each over the same cell without it, so that a positive value means attraction. The defect is defined by the atoms added and removed, and may take any shape. The main value has the Fermi level at the middle of each method's own gap, and on each side the charge that HSE06 makes stable there, among those found. The cores' own bands keep their filling.", "cell": "A periodic cell of 672 atoms, 10.4 Å long along the line, has two straight dislocations of opposite sign. Each lies 17 Å from the nearest other, and the cell was strained to cancel its mean stress, except along the line. One dislocation takes the defect.", "method": "Plane-wave PAW DFT in our DFT code, at 0 K, with no vibrations or spin–orbit coupling. Every run has a cutoff of 330 eV (the middle of its fade, and below the program's default for many elements) and Gaussian smearing of 0.01 eV. r²SCAN relaxed the structures, at its own lattice. The values in HSE06 and a dielectric-dependent r²SCAN hybrid (18.4% exact exchange, which is 1/ε∞ in r²SCAN) are single points on those. Each supercell's energy follows our DFT code's search for lower electronic states, magnetic ones included. The reference is a perfect supercell of 672 atoms with the same length along the line. Forces are under 0.02 eV/Å, at the k-point (¼, ¼, ¼). Charged cells have Kumagai and Oba's correction, with r²SCAN's static permittivity (a mean of 9.9), and the two cells are aligned by the potential at the atoms farthest from the cores. A charge counts only where our own test finds its carriers bound to the defect, and not spread through the cell or along a core. A carrier that only a hybrid's own relaxation would trap is missed.", "search": "At the core the learned potential PET-MAD made 64 relaxations, from unlike sites and from random leaps. At each charge of the main search another learned potential relaxed 44 starts. DFT relaxed 21 structures: the lowest of those and some sites picked for their strain or bonding, and at other charges its own lowest and some with a bond opened. The perfect crystal was searched likewise, with 3 in DFT.", "known_errors": "This kind of calculation missed its small check against measurements. In Si, r²SCAN binds neutral O 44% and neutral B 90% more strongly than measured, and neutral Au 53% more weakly, though measurements average over sites. A weaker check of sites, mostly against images of nitride alloys, passed with 9 of 10: in eight cases in GaN, AlN and diamond (four from one experiment) r²SCAN puts the solute on the observed side of the core, as its size alone would, and in GaN it picks the dislocation that gathers more Al, but not the one that gathers more Mg. Binding energies in other hosts, and the charge levels, are unchecked. In 15 repeats, a cell with 1.8 times the atoms changed r²SCAN's binding by 0.025 eV (3%) on average, and by up to 0.08 eV (20%) for a charged dopant in GaAs. In 5, a longer line changed it by 0.016 eV (1%) on average. In 29 random cases, two searches from different seeds, one twice as wide and neither with exchanges of atoms, gave main values within 0.05 eV in 25. For a vacancy and an interstitial in SiC they differed by 0.6 and 0.7 eV (19 and 66%). In 6 cases the energy at some charge differed by over 0.1 eV, so the other charges and the levels are less sure. On 67 bindings in 14 semiconductors, r²SCAN in VASP differed by 0.024 eV (2%) on average, and at most by 0.18 eV (43%), for Cu in InP. That leaves out five in which VASP ended in another spin state, and those in which it gave no value. In 58 tests of r²SCAN, PBEsol and RPBE on small cells, these settings gave forces within 0.5% of those at 600 eV with the default cores.", "charge": {"at_the_core": 1, "in_the_perfect_crystal": 1}, "binding_energy_eV": {"r²SCAN": 0.93, "HSE06": 0.9, "dielectric-dependent r²SCAN hybrid": 0.93}, "by_charge": {"+1": {"r²SCAN at the core": "5 N at 2.06–2.27 Å, 0.0 μB", "r²SCAN in the perfect crystal": "4 N at 2.04–2.05 Å, 0.0 μB", "binding_eV": {"r²SCAN": 0.93, "HSE06": 0.9}}, "0": {"r²SCAN at the core": "3 N at 2.06–2.19 Å, 1.0 μB", "r²SCAN in the perfect crystal": "leaves electrons in a band"}, "−1": {"r²SCAN at the core": "3 N at 2.05–2.26 Å, 0.0 μB", "r²SCAN in the perfect crystal": "leaves electrons in a band"}, "−2": {"r²SCAN at the core": "3 N at 2.05–2.26 Å, 1.0 μB, but not stable while the clean core is neutral, so the core itself may hold these carriers", "r²SCAN in the perfect crystal": "not calculated"}, "−3": {"r²SCAN at the core": "3 N at 2.05–2.26 Å, 0.0 μB, but not stable while the clean core is neutral, so the core itself may hold these carriers", "r²SCAN in the perfect crystal": "not calculated"}}, "charge_levels": {"about": "Transitions between the charges that count, in eV above the perfect crystal's valence edge, so with no shallow, hydrogen-like ones. HSE06 has only the charges that r²SCAN makes stable in or near its gap, at the core or in the crystal. The core's are given only within the window in which the clean core stays neutral, as judged by the clean array's bands and by opening or forming a bond to trap two carriers, with like trials of one.", "r²SCAN": {"crystal's_gap": 2.37, "in_the_perfect_crystal": "none found", "at_the_core": {"+1/−1": 1.59}}, "HSE06": {"crystal's_gap": 3.21, "in_the_perfect_crystal": "none found", "at_the_core": {"+1/−1": 2.12}}}, "by_place": {"about": "r²SCAN's binding at each unlike place that it relaxed, with the charge +1 there and in the perfect crystal.", "columns": ["x from the core's middle (Å)", "y", "the clean site's volume (% over the crystal's)", "nearest atoms", "binding (eV)"], "rows": [[-0.5, 2.1, -5.2, "5 N at 2.06–2.27 Å", 0.93], [-1.4, -3.0, 9.9, "4 N at 2.04–2.17 Å", 0.75], [0.3, -3.8, 16.0, "4 N at 2.06–2.21 Å", 0.72], [-9.2, 9.7, 0.1, "4 N at 2.04–2.06 Å", 0.02, "between the dislocations"], [1.8, 5.1, -7.8, "4 N at 1.99–2.07 Å", -0.26]]}, "structures_in_r²SCAN": {"about": "Of the main states. Atoms are given in Å from the guest, with z along the line, and at the core y normal to {1-100}. The crystal's nearest neighbours are 1.95 Å apart. A Löwdin charge depends on its basis, and suits only a comparison of the two places.", "clean_core": {"period_ang": 5.18, "in_5.18_ang_of_line": {"rings_of_3_4_5_or_7_atoms": {"4": 2}, "atoms_without_their_four_usual_neighbours": {"Ga bonded to 3 N": 2, "N bonded to 3 Ga": 2}}, "shortest_and_longest_bonds_ang": {"Ga–N": [1.84, 2.31]}, "least_and_greatest_bond_angle_deg": [81, 143]}, "at_the_core": {"ang_from_the_core's_middle": 2.2, "side": "the extra half-plane's (compressed)", "clean_site's_Voronoi_volume_percent_over_the_crystal's": -5.2, "clean_site's_neighbours": {"N": 4}, "electron's_potential_energy_at_the_clean_site_over_the_far_atoms'_eV": 0.07, "nearest_atoms": "5 N at 2.06–2.27 Å", "ang_off_its_site": 0.13, "host_atoms_that_moved_over_0.3_bonds": 0, "Lowdin_charge_e": 1.48, "moment_added_to_the_cell_muB": 0.0, "charge_correction_eV": 0.05, "atoms": ["Sn 0.00 0.00 0.00", "N -0.10 -0.20 2.05", "N -1.84 0.44 -0.91", "N 1.95 -0.32 -0.72", "N -0.09 -2.12 -0.59", "N 0.64 2.14 0.41", "Ga 1.74 -2.23 -0.15", "Ga 0.79 2.59 -1.40", "Ga -1.85 0.50 2.41", "Ga 1.87 -0.38 2.59", "N -0.09 -0.22 -3.21", "Ga 1.85 -0.36 -2.67", "Ga -2.25 2.28 -0.65", "N 1.68 -2.17 1.79", "Ga -0.08 -2.11 -2.53", "Ga -3.30 -0.56 -0.04", "N -2.31 2.14 1.30", "Ga -0.08 -2.12 2.70", "Ga -1.83 0.50 -2.87"]}, "in_the_perfect_crystal": {"nearest_atoms": "4 N at 2.04–2.05 Å", "ang_off_its_site": 0.0, "host_atoms_that_moved_over_0.3_bonds": 0, "Lowdin_charge_e": 1.46, "moment_added_to_the_cell_muB": 0.0, "charge_correction_eV": 0.06, "atoms": ["Sn 0.00 0.00 0.00", "N -1.67 -0.97 -0.66", "N 0.00 1.93 -0.66", "N 1.67 -0.97 -0.66", "N 0.00 0.00 2.05", "N 0.00 0.00 -3.19", "Ga 1.62 -0.94 -2.63", "Ga -1.62 -0.94 -2.63", "Ga 0.00 1.87 -2.63", "Ga -1.63 -0.94 2.64", "Ga 0.00 1.88 2.64", "Ga 1.63 -0.94 2.64", "Ga -1.63 2.81 0.02", "Ga -3.25 0.01 0.02", "Ga 3.25 0.01 0.02", "Ga 1.63 2.81 0.02", "Ga 1.62 -2.81 0.02", "Ga -1.62 -2.82 0.02"]}}, "run_times": ["r²SCAN relaxation of the host alone in the dipole's cell, with a search for lower electronic states, in our DFT code (672 atoms): 1,044 s on 32 vCPUs (AMD EPYC).", "a search of a defect's sites and shapes, with the learned potential PET-MAD, 2 runs (672 atoms): 182 to 215 s each on 16 vCPUs (AMD EPYC, Intel Xeon).", "r²SCAN relaxation of the defect in the dipole's cell, with a search for lower electronic states, in our DFT code, 15 runs (672 atoms): 1,034 to 5,616 s each on 32 vCPUs (AMD EPYC, Intel Xeon).", "relaxations with a learned potential, and not DFT, 8 runs (672 atoms): 6 to 22 s each on one shared H100.", "r²SCAN relaxation of the defect in the dipole's cell, with a search for lower electronic states, in our DFT code, 6 runs (672 atoms): 48 to 122 s each on one H100.", "r²SCAN relaxation of the host after the guest has left, in the dipole's cell, with a search for lower electronic states, in our DFT code, 3 runs (672 atoms): 38 to 54 s each on one H100.", "r²SCAN relaxation of the host after the guest has left, in the dipole's cell, with a search for lower electronic states, in our DFT code, 3 runs (672 atoms): 1,127 to 1,481 s each on 32 vCPUs (AMD EPYC).", "HSE06 single point of the defect in the dipole's cell, with a search for lower electronic states, in our DFT code, 3 runs (672 atoms): 77 to 88 s each on one H200.", "HSE06 single point of the host alone in the dipole's cell, with a search for lower electronic states, in our DFT code (672 atoms): 86 s on one H100.", "HSE06 single point of the defect in the dipole's cell, with a search for lower electronic states, in our DFT code (672 atoms): 87 s on one H100.", "r²SCAN relaxation of carriers that the clean core traps, in the dipole's cell, with a search for lower electronic states, in our DFT code, 10 runs (672 atoms): 954 to 6,471 s each on 32 vCPUs (AMD EPYC, Intel Xeon).", "HSE06 single point of carriers that the clean core traps, in the dipole's cell, with a search for lower electronic states, in our DFT code, which lacked memory, which ended unfinished: 1,293 s on 60 vCPUs (Intel Xeon).", "HSE06 single point of carriers that the clean core traps, in the dipole's cell, with a search for lower electronic states, in our DFT code (672 atoms): 4,823 s on 32 vCPUs (Intel Xeon).", "dielectric-dependent r²SCAN hybrid single point of the defect in the dipole's cell, with a search for lower electronic states, in our DFT code (672 atoms): 99 s on one H200.", "dielectric-dependent r²SCAN hybrid single point of the host alone in the dipole's cell, with a search for lower electronic states, in our DFT code (672 atoms): 103 s on one H200.", "r²SCAN relaxation of the host alone in the perfect supercell, with a search for lower electronic states, in our DFT code (672 atoms): 531 s on 32 vCPUs (AMD EPYC).", "r²SCAN relaxation of the defect in the perfect supercell, with a search for lower electronic states, in our DFT code, 3 runs (672 atoms): 1,027 to 3,079 s each on 32 vCPUs (AMD EPYC).", "HSE06 single point of the defect in the perfect supercell, with a search for lower electronic states, in our DFT code (672 atoms): 77 s on one H200.", "HSE06 single point of the host alone in the perfect supercell, with a search for lower electronic states, in our DFT code (672 atoms): 81 s on one H100.", "dielectric-dependent r²SCAN hybrid single point of the defect in the perfect supercell, with a search for lower electronic states, in our DFT code (672 atoms): 108 s on one H200.", "dielectric-dependent r²SCAN hybrid single point of the host alone in the perfect supercell, with a search for lower electronic states, in our DFT code (672 atoms): 99 s on one H200."]}